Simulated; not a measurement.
{"formula": "SrTi(BO3)2", "space_group": "R-3", "property": "surface energy and band edges", "of": {"face": "(0 1 -1 2)", "termination": "half a plane of O, with B at 1.18 Å, O at 1.42 Å, half a plane of O at 2.05 Å and SrTi at 2.95 Å beneath it as cut"}, "method": {"name": "r²SCAN on a slab, with HSE06 for the band edges that are marked so", "program": "dft", "known_error": "In our tests on ten faces, ionisation energies were on average 0.4 eV off in HSE06 and 0.8 in r²SCAN, and up to 1.1 and 1.7 too low (MgO), and seven faces' affinities 0.3 and 0.4 eV off on average, and up to 0.9 and 1.2; the surface energy is untested."}, "notes": ["The band edges are the crystal's own, and leave out the face's states in the gap.", "The cut isn't flat, but goes round some atoms.", "The cut breaks 13.4 Sr–O (2.56 Å) and 6.7 Ti–O (1.96 Å) bonds per nm², for the two new faces together.", "The slab is bare and stoichiometric. A learned potential (PET-OMat) chose its cut and starting positions, from which r²SCAN relaxed it, with its middle held. A reconstruction may have been missed.", "The remaining notes are on the crystal's structure and ground state.", "In a wide-gap oxide of Ti, V, Nb, Ta, Mo or W, the gap in r²SCAN is typically 0 to 15% below the measured edge of absorption, by our tests."], "caution": "Some of these results are doubtful; see the notes after them.", "values": {"surface_energy_J_per_m2": 0.78, "ionisation_energy_eV": 7.52, "electron_affinity_eV": 4.04, "ionisation_energy_hse06_eV": 8.38, "electron_affinity_hse06_eV": 3.55, "gap_at_face_eV": 3.37, "filled_surface_states_above_valence_top_eV": 0.11, "tensile_surface_stress_averaged_over_directions_N_per_m": 0.7, "outer_atoms_move_out_from_slab_middle_A": {"O": -1.82}}, "structure": {"cell": {"a": 4.916, "c": 16.144}, "sites": [["Sr", "3a", 0, 0, 0], ["Ti", "3b", 0, 0, 0.5], ["B", "6c", 0, 0, 0.2352], ["O", "18f", 0.026, 0.4291, 0.9045]], "relaxed_in": "r²SCAN", "starting_structure": "a calculated one, made by putting other elements into a structure from the Materials Project or the Crystallography Open Database and relaxing it with the learned potential PET-OMat", "slab": {"atoms": 50, "thickness_A": 18.8, "surface_cell": {"a": 4.92, "b": 6.08, "gamma": 90.0}}}, "ground_state": {"method": "r²SCAN", "program": "dft", "energy_above_hull_meV_per_atom": 8, "magnetic_order": "none"}, "notes_on_the_results": {"notes": ["Relaxing moves O atoms by up to 2.1 Å, so the values are of a face that has rearranged, and may no longer end as it was cut."]}, "run_times": {"this_property": ["The learned potential PET-OMat, first guess at the structure, which DFT may not use (10 atoms): 14 s on 4 vCPUs (Intel Xeon).", "The learned potential PET-OMat, screening and relaxations of candidate slabs, 3 runs (at most 128 atoms): from 2.7 min (1 face) to 13 min (14 faces) on 16 vCPUs (AMD EPYC), summing to 19 min.", "r²SCAN relaxation in a fixed cell, 6 runs (cell with vacuum): from 16 s (40 atoms, 12 k-points, 8 steps) to 40 s (80 atoms, 8 k-points, 5 steps) on 16 vCPUs, summing to 2.9 min.", "r²SCAN single point, 6 runs: from 8 s (10 atoms, 140 k-points) to 51 s (40 atoms, 15 k-points, cell with vacuum) on 4 vCPUs, summing to 2.5 min.", "r²SCAN single point, 6 runs: from 8 s (20 atoms, 75 k-points) to 34 s (80 atoms, 15 k-points, cell with vacuum) on 16 vCPUs (AMD EPYC), summing to 1.9 min.", "r²SCAN single point with band energies, 3 runs (bands at 29 k-points, cell with vacuum): from 38 s (60 atoms, 15 k-points) to 75 s (80 atoms, 15 k-points) on 16 vCPUs (AMD EPYC), summing to 2.7 min.", "r²SCAN single point with band energies, 2 runs (10 atoms, bands at 1 k-point): 5 s (4×4×4 k-mesh) and 5 s (81 k-points) on 4 vCPUs (AMD EPYC).", "HSE06 single point with band energies (10 atoms, 4×4×4 k-mesh, bands at 3 k-points): 9 s on 16 vCPUs (AMD EPYC).", "HSE06 single point, 3 runs (6 k-points, cell with vacuum): from 22 s (30 atoms) to 47 s (60 atoms) on 16 vCPUs (AMD EPYC), summing to 1.8 min.", "Together these used 7.7 vCPU-hours.", "These runs were for 3 cuts of its faces together."]}}